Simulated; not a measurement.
{"property": "binding energies and charge levels of a defect pair", "host": "4H-SiC", "formula": "SiC", "space_group": "P6_3mc", "defect": "S on a site of C next to a vacancy of Si", "symbol": "S_C–v_Si", "method": "The defects' values and the gaps are calculated by DFT, and not measured. The main ones are the hybrid HSE06's, with r²SCAN's beside them where those were obtained. The program is the DFT code (and for some runs version 0.2.0), a plane-wave PAW code, at 420 eV, with one mean-value k-point in each supercell. In every functional the cell is held at r²SCAN's lattice, and the host's sites and the distances between them are r²SCAN's. At each charge r²SCAN relaxed many starts in the small cell (sites, bonds made or broken, spins and random moves), and the best of those in the main cell. HSE06 then relaxed the best few at the charges that might be stable, with further starts where a carrier might settle on one atom. In the main cell the lowest states' energies add r²SCAN's change from that k-point to a 2×2×2 mesh. Charged cells have Kumagai and Oba's correction (Phys. Rev. B 89, 195205), by our own code, with the static permittivity. Band edges are the perfect crystal's in the same functional, a hybrid's from a coarse mesh plus r²SCAN's change to a fine one, and they aren't shifted to the measured gap. As a check of the size, r²SCAN's lowest structures were relaxed again in the large cell. There is no spin–orbit coupling, dispersion term or vibrational energy. Each run's spin is collinear and fixed. Open shells with no net spin were tried only on dangling bonds in a covalent crystal, or where some moments had turned over by themselves. Holes on separate anions were mostly tried only with parallel spins, so their net spin is undecided.", "known_error": "Against 60 measured levels of pairs, most of them in Si and none a deep one in an oxide, this method's HSE06 missed by 0.09 eV on average and by at most 0.42, so close levels or spins may be in the wrong order, and 14 of the 60 came out metastable or at or beyond a band's edge. Against 18 measured binding energies HSE06 missed by 0.21 eV on average and by at most 0.74, nearly always binding too strongly. Other functionals' values weren't checked against measurements. Levels in wide-gap oxides and nitrides are probably less sure, since they move with the share of exact exchange. The large cell moved about 95% of r²SCAN's levels and bindings by 0.09 eV or less, though it tends to move a layered host's further. Searching 61 defects again, with three times the random moves, found a lower state in HSE06 for 5 of them, by 0.2 to 0.5 eV, and at 7 of 183 stable charges.", "definitions": "The two parts are nearest neighbours of their kinds of site, and an interstitial lies beside its partner or on an atom beside it. A binding energy is the separate parts' energy less the pair's, so it's positive where they attract. At a fixed charge the parts share it in the cheapest way that their counted states allow, which may leave a hole (h⁺) or an electron (e⁻) to the crystal. At a given Fermi level each has its own stable charge, and electrons come and go at that level. A neutral defect is the lowest of its neutral state and its charged ones with their carriers given to the crystal, at the band's edge or self-trapped. Each charge has the lowest sites, shape and spin that were found for it, so a level may join states on unlike sites. Levels are thermodynamic. Stable charges, structures and unlabelled values are HSE06's. A level at or just beyond an edge is of a localised state, and may lie inside the real gap, above all where HSE06's is too narrow. Another functional's values are for the same charges, from its own valence band, and may lie outside its own gap. They're left out where no such state was obtained in it, or its lowest isn't counted. A state isn't counted if a carrier has over 30% of its weight spread on the far half of the atoms, so shallow, hydrogen-like levels are missing, and such a donor or acceptor shows as charged across the gap. Nor is one in which the host breaks down at an extreme charge, by joining its anions with more holes than the parts bring or by further atoms leaving their sites, though most that have a milder charge's shape do count, as do most pairs with v_O at +2. Such states weren't searched in full. A state's energy is its cell's less the perfect cell's, with its electrons exchanged at the valence band's top and no reservoir for its atoms. Its nearest atoms are in Å from its middle. An atom's moment is the spin in its share of the cell, which can be a neighbour's dangling bond's. A small v is a vacancy.", "notes_with_values_in_HSE06_unless_they_name_another_method": ["Some of these results are doubtful; see the notes after them."], "band_gap_eV": {"HSE06": 3.14, "r2SCAN": 2.6}, "binding_energies": {"at_fixed_charge": [{"reaction": "S_C(+2) + v_Si(-1) → S_C–v_Si(+1)", "binding_eV": {"HSE06": 3.49, "r2SCAN": 3.41, "r2SCAN_in_the_large_cell": 3.39}}, {"reaction": "S_C(+2) + v_Si(-2) → S_C–v_Si(0)", "binding_eV": {"HSE06": 4.58, "r2SCAN": 4.52, "r2SCAN_in_the_large_cell": 4.48}}, {"reaction": "S_C(+1) + v_Si(-2) → S_C–v_Si(-1)", "binding_eV": {"HSE06": 5.34, "r2SCAN": 5.11, "r2SCAN_in_the_large_cell": 5.05}}, {"reaction": "S_C(+1) + v_Si(-3) → S_C–v_Si(-2)", "binding_eV": {"HSE06": 5.77, "r2SCAN": 5.54, "r2SCAN_in_the_large_cell": 5.51}}], "by_fermi_level_in_HSE06": [{"fermi_level": "the valence band's top", "reaction": "S_C(+2) + v_Si(0) + e⁻ → S_C–v_Si(+1)", "doubt": "Undecided, since in HSE06 it would move by -0.7 eV with the rearranged states that aren't counted.", "binding_eV": {"HSE06": 2.2}}, {"fermi_level": "mid-gap", "reaction": "S_C(+2) + v_Si(-1) + e⁻ → S_C–v_Si(0)", "binding_eV": {"HSE06": 3.72}}, {"fermi_level": "the conduction band's bottom", "reaction": "S_C(0) + v_Si(-4) → S_C–v_Si(-2) + 2 e⁻", "binding_eV": {"HSE06": 5.37}}], "between_neutral_defects_in_HSE06": {"binding_eV": {"HSE06": 6.2}, "with_their_carriers_in_the_crystal": []}}, "stable_charges_in_HSE06": [1, 0, -1, -2], "charge_transition_levels": [{"transition": "(+1/0)", "above_valence_band_eV": {"HSE06": 1.34, "r2SCAN": 0.92, "r2SCAN_in_the_large_cell": 0.94}, "below_conduction_band_in_HSE06_eV": 1.8}, {"transition": "(0/-1)", "above_valence_band_eV": {"HSE06": 1.81, "r2SCAN": 1.49, "r2SCAN_in_the_large_cell": 1.51}, "below_conduction_band_in_HSE06_eV": 1.33}, {"transition": "(-1/-2)", "above_valence_band_eV": {"HSE06": 2.26, "r2SCAN": 1.91, "r2SCAN_in_the_large_cell": 1.88}, "below_conduction_band_in_HSE06_eV": 0.88}], "parts_alone": {"S_C": {"stable_charges_in_HSE06": [2, 1, 0], "charge_transition_levels": [{"transition": "(+2/+1)", "above_valence_band_eV": {"HSE06": 2.57, "r2SCAN": 2.08, "r2SCAN_in_the_large_cell": 2.08}, "below_conduction_band_in_HSE06_eV": 0.57}, {"transition": "(+1/0)", "above_valence_band_eV": {"HSE06": 2.77, "r2SCAN": 2.35, "r2SCAN_in_the_large_cell": 2.34}, "below_conduction_band_in_HSE06_eV": 0.37}]}, "v_Si": {"stable_charges_in_HSE06": [0, -1, -2, -3, -4], "charge_transition_levels": [{"transition": "(0/-1)", "above_valence_band_eV": {"HSE06": 1.3, "r2SCAN": 0.9, "r2SCAN_in_the_large_cell": 0.9}, "below_conduction_band_in_HSE06_eV": 1.84}, {"transition": "(-1/-2)", "above_valence_band_eV": {"HSE06": 2.42, "r2SCAN": 2.03, "r2SCAN_in_the_large_cell": 2.03}, "below_conduction_band_in_HSE06_eV": 0.72}, {"transition": "(-2/-3)", "above_valence_band_eV": {"HSE06": 2.69, "r2SCAN": 2.34, "r2SCAN_in_the_large_cell": 2.35}, "below_conduction_band_in_HSE06_eV": 0.45}, {"transition": "(-3/-4)", "above_valence_band_eV": {"HSE06": 3.11, "r2SCAN": 2.77, "r2SCAN_in_the_large_cell": 2.73}, "below_conduction_band_in_HSE06_eV": 0.03}], "levels_at_or_just_beyond_an_edge_in_HSE06": [{"transition": "(+1/0)", "above_valence_band_eV": {"HSE06": 0.0, "r2SCAN": -0.17}, "below_conduction_band_in_HSE06_eV": 3.14}]}}, "states": [{"method": "HSE06, with r²SCAN's change to the finer mesh in its energy", "charge": 3, "stable_for_fermi_levels_eV": null, "net_spin_μB": 1, "structure": "One S lies 0.35 Å from a 4-fold site of C, with 3 Si at 2.20 to 2.22 Å. A 4-fold site of Si is empty, 1.55 Å from the S. Its largest moments, in μB, are 0.64 on C and 0.12 on C.", "energy_eV": {"HSE06": -9.609}, "of_which_Kumagai_Oba_correction_eV": 1.195}, {"method": "HSE06, with r²SCAN's change to the finer mesh in its energy", "charge": 2, "stable_for_fermi_levels_eV": null, "net_spin_μB": 0, "structure": "One S lies 0.31 Å from a 4-fold site of C, with 3 Si at 2.19 to 2.21 Å. A 4-fold site of Si is empty, 1.58 Å from the S. Its largest moments, in μB, are 0.71 on C and -0.69 on C. With opposed moments it may be a broken-symmetry stand-in, in which case the true spin state and the gaps to other spins may differ.", "energy_eV": {"HSE06": -10.196}, "of_which_Kumagai_Oba_correction_eV": 0.515}, {"method": "HSE06, with r²SCAN's change to the finer mesh in its energy", "charge": 1, "stable_for_fermi_levels_eV": [0.0, 1.34], "net_spin_μB": 1, "structure": "One S lies 0.30 Å from a 4-fold site of C, with 3 Si at 2.19 to 2.20 Å. A 4-fold site of Si is empty, 1.59 Å from the S. Its largest moments, in μB, are 0.73 on C, 0.72 on C and -0.70 on C. With opposed moments it may be a broken-symmetry stand-in, in which case the true spin state and the gaps to other spins may differ.", "energy_eV": {"HSE06": -10.511}, "of_which_Kumagai_Oba_correction_eV": 0.102, "nearest_atoms": ["S -0.64 0.37 -0.27", "C 0.64 -2.36 -0.43", "C 2.37 0.63 -0.44", "C 0.63 -0.37 2.40", "Si -0.88 2.46 0.34", "Si -2.57 -0.47 0.34", "Si -0.88 0.50 -2.46"], "next_state_found": {"method": "HSE06, with r²SCAN's change to the finer mesh in its energy", "higher_by_eV": {"HSE06": 0.04}, "net_spin_μB": 3, "structure": "One S lies 0.32 Å from a 4-fold site of C, with 3 Si at 2.19 to 2.20 Å. A 4-fold site of Si is empty, 1.57 Å from the S. Its largest moments, in μB, are 0.74 on C, 0.74 on C, 0.74 on C and 0.10 on S."}}, {"method": "HSE06, with r²SCAN's change to the finer mesh in its energy", "charge": 0, "stable_for_fermi_levels_eV": [1.34, 1.81], "net_spin_μB": 2, "structure": "One S lies on a 4-fold site of C, with 3 Si at 2.16 to 2.17 Å. A 4-fold site of Si is empty, 1.63 Å from the S. Its largest moments, in μB, are 0.60 on C, 0.47 on C and 0.47 on C.", "energy_eV": {"HSE06": -9.172}, "of_which_Kumagai_Oba_correction_eV": 0, "nearest_atoms": ["S -0.67 0.38 -0.27", "C 2.36 0.59 -0.41", "C 0.68 -0.38 2.34", "C 0.67 -2.34 -0.42", "Si -2.56 -0.47 0.33", "Si -0.86 2.45 0.34", "Si -0.86 0.50 -2.43"], "next_state_found": {"method": "HSE06", "higher_by_eV": {"HSE06": 0.03}, "net_spin_μB": 0, "structure": "One S lies on a 4-fold site of C, with 3 Si at 2.16 to 2.19 Å. A 4-fold site of Si is empty, 1.60 Å from the S. Its largest moments, in μB, are 0.70 on C and -0.70 on C. With opposed moments it may be a broken-symmetry stand-in, in which case the true spin state and the gaps to other spins may differ."}}, {"method": "HSE06, with r²SCAN's change to the finer mesh in its energy", "charge": -1, "stable_for_fermi_levels_eV": [1.81, 2.26], "net_spin_μB": 1, "structure": "One S lies 0.31 Å from a 4-fold site of C, with 3 Si at 2.16 to 2.18 Å. A 4-fold site of Si is empty, 1.57 Å from the S. Its largest moments, in μB, are 0.70 on C.", "energy_eV": {"HSE06": -7.362}, "of_which_Kumagai_Oba_correction_eV": 0.217, "nearest_atoms": ["S -0.65 0.36 -0.26", "C 0.63 -0.37 2.32", "C 2.33 0.61 -0.44", "C 0.64 -2.36 -0.45", "Si -2.56 -0.45 0.33", "Si -0.87 0.51 -2.43", "Si -0.86 2.45 0.33"], "next_state_found": {"method": "HSE06, with r²SCAN's change to the finer mesh in its energy", "higher_by_eV": {"HSE06": 0.09}, "net_spin_μB": 1, "structure": "One S lies 0.31 Å from a 4-fold site of C, with 3 Si at 2.17 to 2.18 Å. A 4-fold site of Si is empty, 1.58 Å from the S. Its largest moments, in μB, are 0.70 on C."}}, {"method": "HSE06, with r²SCAN's change to the finer mesh in its energy", "charge": -2, "stable_for_fermi_levels_eV": [2.26, 3.14], "net_spin_μB": 0, "structure": "One S lies 0.35 Å from a 4-fold site of C, with 3 Si at 2.17 to 2.19 Å. A 4-fold site of Si is empty, 1.54 Å from the S.", "energy_eV": {"HSE06": -5.1}, "of_which_Kumagai_Oba_correction_eV": 0.765, "nearest_atoms": ["S 0.63 0.36 -0.25", "C -2.32 0.62 -0.46", "C -0.61 -0.35 2.33", "C -0.62 -2.32 -0.46", "Si 2.55 -0.45 0.32", "Si 0.89 2.44 0.32", "Si 0.87 0.50 -2.43"], "next_state_found": {"method": "HSE06, with r²SCAN's change to the finer mesh in its energy", "higher_by_eV": {"HSE06": 0.14}, "net_spin_μB": 0, "structure": "One S lies 0.35 Å from a 4-fold site of C, with 3 Si at 2.17 Å. A 4-fold site of Si is empty, 1.54 Å from the S."}}], "search": {"charges_tried": [-4, -3, -2, -1, 0, 1, 2, 3, 4], "r2SCAN_relaxations_in_the_small_cell": 466, "r2SCAN_relaxations_in_the_main_cell": 83, "HSE06_relaxations": 22}, "host_crystal": {"lattice": "relaxed in r²SCAN", "primitive_cell_Å": ["3.0775 0.0000 0.0000", "-1.5388 2.6652 0.0000", "0.0000 0.0000 10.0765"], "atoms_Å": ["Si 0.0000 0.0000 10.0762", "Si 0.0000 0.0000 5.0380", "Si 0.0000 1.7768 2.5194", "Si 1.5388 0.8884 7.5577", "C 0.0000 0.0000 1.8885", "C 0.0000 0.0000 6.9268", "C 0.0000 1.7768 4.4143", "C 1.5388 0.8884 9.4526"], "static_permittivity_in_r2SCAN_xx_yy_zz": [9.7, 9.7, 10.4], "supercells": {"small": {"atoms": 96, "nearest_image_Å": 10.7}, "main": {"atoms": 160, "nearest_image_Å": 12.3, "matrix": [[0, 4, 0], [2, -1, -1], [-5, -2, 0]], "k_point": [0.188, 0.145, 0.25]}, "large": {"atoms": 320, "nearest_image_Å": 15.9}}}, "notes_on_the_results": {"notes_with_values_in_HSE06_unless_they_name_another_method": ["S_C–v_Si(+1) has another spin within 0.1 eV, so its spin is undecided.", "S_C–v_Si(0) has another spin within 0.1 eV, so its spin is undecided.", "In r²SCAN, at some Fermi levels, the atoms of S_C–v_Si are lower as another defect of charge +2, which isn't counted. There: One S lies on a 4-fold site of Si, with 3 C at 1.82 Å. A 4-fold site of C is empty, 1.98 Å from the S.", "v_Si(+1) is metastable: in r²SCAN the same atoms are 1.97 eV lower as another defect, which isn't counted and wasn't itself searched. There: One C lies 0.46 Å from a 4-fold site of Si, with 3 C at 1.57 to 1.58 Å. A 4-fold site of C is empty, 2.35 Å from the C. Its largest moments, in μB, are 0.59 on C.", "v_Si(0) has another spin within 0.1 eV, so its spin is undecided.", "v_Si(-4) has a charge correction of 3.2 eV, so its energy is less sure.", "In r²SCAN, at some Fermi levels, the atoms of v_Si are lower as another defect of charge +2, which isn't counted. There: One C lies 0.48 Å from a 4-fold site of Si, with 3 C at 1.53 to 1.54 Å. A 4-fold site of C is empty, 2.36 Å from the C.", "v_Si(+3) has a state in which atoms of the host have joined or left their sites to take the further holes, which isn't counted. It would lie under the less positive charges for a Fermi level below 0.23 eV."]}, "run_times": ["search of many r²SCAN relaxations, four at a time, in the small cell, 14 runs (95 to 96 atoms): 485 to 1,639 s each on 16 vCPUs (AMD EPYC).", "r²SCAN relaxation, in the main cell, 86 runs: 28 to 313 s each on 8 vCPUs (AMD EPYC).", "HSE06 band edges, in the primitive cell (8 atoms): 8 s on 32 vCPUs (AMD EPYC).", "r²SCAN band edges, in the primitive cell, 2 runs (8 atoms): 6 to 10 s each on 32 vCPUs (AMD EPYC).", "HSE06 relaxation, in the main cell, 23 runs: 5 to 15 s each on one H100.", "r²SCAN single point, in the main cell on 2×2×2 k-points, 40 runs: 26 to 135 s each on 16 vCPUs (AMD EPYC, Intel Xeon).", "r²SCAN single point, in the main cell, 17 runs: 26 to 79 s each on 8 vCPUs (AMD EPYC).", "r²SCAN relaxation, in the large cell: 31 s on 32 vCPUs (AMD EPYC).", "r²SCAN relaxation, in the large cell, 5 runs: 5 to 7 s each on one H100."]}